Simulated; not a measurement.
{"formula": "TaPd2Au2", "space_group": "C2/m", "property": "electric field gradients and quadrupole couplings", "method": {"name": "r²SCAN", "program": "our DFT code", "known_error": "These runs use's own PAW data, which differ from the ground state's."}, "notes": ["The gradients are for atoms at rest. Vzz is the tensor's principal value of largest size. A coupling is the size of eQVzz/h, for the isotope's tabulated quadrupole moment Q (Stone, IAEA, INDC(NDS)-0833, 2021).", "Spin–orbit coupling is left out, which can move the gradients at and beside Ta and Au. In our tests it moved some heavy elements' by next to nothing, and Bi's in Bi₂Se₃ by over half."], "caution": "Some of these results are doubtful; see the notes after them.", "values": {"sites": {"Ta": {"Vzz_1e21_V_per_m2": 8.24, "asymmetry": 0.86, "isotope": "181Ta", "quadrupole_coupling_size_MHz": 632, "highest_NQR_line_MHz": 125}, "Pd": {"Vzz_1e21_V_per_m2": -4.27, "asymmetry": 0.29, "isotope": "105Pd", "quadrupole_coupling_size_MHz": 68.1, "highest_NQR_line_MHz": 20.1}, "Au": {"Vzz_1e21_V_per_m2": -6.14, "asymmetry": 0.96, "Vzz_axis": "at 48° to its shortest bond (to Au)", "isotope": "197Au", "quadrupole_coupling_size_MHz": 81.3, "highest_NQR_line_MHz": 46.5}}}, "structure": {"cell": {"a": 8.926, "b": 3.925, "c": 6.365, "beta": 133.85}, "sites": [["Ta", "2a", 0, 0, 0], ["Pd", "4i", 0.3963, 0, 0.186], ["Au", "4i", 0.2021, 0, 0.6026]], "relaxed_in": "r²SCAN", "starting_structure": "a calculated one from the Alexandria database"}, "ground_state": {"method": "r²SCAN", "program": "our DFT code", "energy_above_hull_meV_per_atom": 0, "magnetic_order": "none"}, "notes_on_the_results": {"notes": ["By Löwdin's projections in our DFT code, Au's d orbitals hold 9.59 electrons, and dxy + dx²−y² − (dxz + dyz)/2 − dz² is −0.05, with z along the axis of Vzz. These counts move charge from anions to cations, so they compare only between sites with like neighbours, and to about 0.03 electron. A positive imbalance makes Vzz more positive, but uneven p orbitals, which aren't counted, often outweigh it.", "The gradient at Pd is what is left of large parts that cancel. In our repeats of gradients over 0.3 × 10²¹ V/m² that passed our other checks, our DFT code's and VASP's sizes differed by over a quarter at 3 of 36 sites of Pd.", "The gradient at Au is less sure than the known error says. Those of linear gold(I) were 11 to 38% too small, and those of square-planar gold(III) up to 1.9 mm/s off, most of all where the measured one is near zero.", "At Ta and Pd, a coarser mesh of k-points may change the gradient by up to a quarter, or by 0.04 × 10²¹ V/m² where it is small.", "Where the asymmetry is near 1, Vzz's sign and axis say little."]}, "run_times": {"this_property": ["Our DFT code, r²SCAN single point with electric field gradients (5 atoms, 4,860 k-points): 47 s on 16 vCPUs (Intel Xeon).", "Our DFT code, r²SCAN single point with electric field gradients on a coarser k-mesh as a check (5 atoms, 2,400 k-points): 95 s on 4 vCPUs (Intel Xeon).", "Our DFT code, r²SCAN single point (5 atoms, 1,215 k-points): 37 s on 4 vCPUs (AMD EPYC).", "Together these used 21 vCPU-minutes."]}}